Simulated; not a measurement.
{"formula": "Tl3Tb2HoSe6", "space_group": "C2/m", "property": "effective masses", "method": {"name": "r²SCAN+rVV10 without spin–orbit coupling or phonons, as the bare bands' conductivity masses, averaged over each edge's carriers at 300 K", "program": "Our DFT code and BoltzTraP2 26.3.1", "known_error": "We have no test with 4f electrons in the core, and in our tests against HSE06 with spin–orbit coupling, r²SCAN's mean masses were 8% off for the electrons of 12 semiconductors and 13% off for the holes of nine, which were mostly too light."}, "notes": ["A carrier's mass is the harmonic mean over directions.", "The distance to the next band is the least at one k-point, among the states within 0.1 eV of the edge.", "Spin–orbit coupling on its heavy atoms can change the masses markedly.", "Real 4f levels, which are left out, can lie within the gap, and then take the place of a band edge.", "Coordinates of k are in the reciprocal axes of the conventional cell.", "The remaining notes are on the crystal's structure and ground state.", "Tb and Ho are calculated as trivalent, with their 4f electrons held in the core, so those moments and levels are left out. Their PAW files are pslibrary's, regenerated with an added f projector that was set by agreement with VASP.", "The gap in r²SCAN+rVV10 is typically 20 to 30% too narrow, by our tests.", "The ground state's values with spin–orbit coupling are our DFT code's without it, plus the changes that VASP finds in r²SCAN, since our DFT code can't add it with our PAW files that hold 4f electrons in the core."], "structure": {"cell": {"a": 7.161, "b": 12.405, "c": 8.055, "beta": 107.24}, "sites": [["Tl", "2a", 0, 0, 0], ["Tl", "4g", 0, 0.3328, 0], ["Tb", "4h", 0, 0.1666, 0.5], ["Ho", "2d", 0, 0.5, 0.5], ["Se", "4i", 0.238, 0, 0.7065], ["Se", "8j", 0.2342, 0.3345, 0.706]], "relaxed_in": "r²SCAN+rVV10", "starting_structure": "a calculated one from the Alexandria database"}, "values": {"electron_mass_mₑ": 0.72, "electron_masses_by_direction_mₑ": {"along a": 0.51, "along b": 0.51, "normal to the ab plane": 3.8}, "electron_density_of_states_mass_mₑ": 3.4, "effective_density_of_conduction_states_at_300_K_per_cm3": 1.6e+20, "conduction_bottom_at": "near k = (0.06, 1, −0.09)", "distance_to_the_next_conduction_band_eV": 0.07, "hole_mass_mₑ": 0.28, "hole_masses_by_direction_mₑ": {"normal to the ab plane": 0.16, "along b": 0.44, "along a": 0.44}, "hole_density_of_states_mass_mₑ": 0.3, "effective_density_of_valence_states_at_300_K_per_cm3": 4.2e+18, "valence_top_at": "zone-boundary point k = (0, 0, 0.5)", "distance_to_the_next_valence_band_eV": 1.01}, "ground_state": {"method": "r²SCAN+rVV10", "program": "our DFT code", "energy_above_hull_meV_per_atom": 0, "magnetic_order_without_4f_moments": "none"}, "run_times": {"this_property": ["Our DFT code, r²SCAN+rVV10 single point with band energies, 6 runs (12 atoms, 30 k-points): from 13 s (bands at 55 k-points) to 49 s (bands at 277 k-points) on 16 vCPUs (Intel Xeon), summing to 3.1 min.", "Our DFT code, r²SCAN+rVV10 single point with band energies (12 atoms, 30 k-points, bands at 1 k-point): 12 s on 4 vCPUs (Intel Xeon).", "BoltzTraP2, band interpolation and Boltzmann transport (12 atoms, 5 bands, 686 irreducible k-points): 30 s on 4 vCPUs (AMD EPYC).", "Together these used 52 vCPU-minutes."]}}